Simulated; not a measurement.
{"formula": "Li2CO3", "space_group": "C2/c", "property": "the electronic and static permittivities, Born charges and optical vibrations at Γ", "method": {"name": "the dielectric response, starting from the crystal as relaxed in PBE", "program": "our DFT code", "run_in": "PBE", "as_run": ["Our DFT code calculated the response to a field and the vibrations at Γ by perturbation theory in PBE, for the relaxed crystal."], "by_quantity": ["birefringence: PBE, of the electrons alone, at long wavelengths; in size", "refractive index: PBE, of the electrons alone, at long wavelengths"], "in_general": "Perturbation theory gives the electronic permittivity and, except in most magnets, the Born charges. Where it can't take the ground state's functional, another stands in. Harmonic vibrations give the ions' part. Against measurements, r²SCAN's electronic permittivity was typically 5% off (HSE06's 2%), at worst 31% high or 66% low, and the top frequency 3%. Across 120 crystals, r²SCAN's static permittivity was typically 4% off below 20, and 21% above. Our DFT code gives the electrons' response and force constants. A repeat uses VASP. Our own scripts take slopes where runs give only forces or Berry phases, impose symmetry and sum rules, find the modes, and apply Gonze and Lee's formulas."}, "notes": ["Our DFT code calculated the response to a field and the vibrations at Γ by perturbation theory in PBE, for the relaxed crystal."], "structure": {"cell": {"a": 8.363, "b": 5.011, "c": 6.348, "beta": 114.05}, "sites": [["Li", "8f", 0.1987, 0.0502, 0.3396], ["C", "4e", 0, 0.5649, 0.25], ["O", "4e", 0, 0.8207, 0.25], ["O", "8f", 0.1473, 0.4347, 0.3151]], "relaxed_in": "PBE", "starting_structure": "a measured one from the Crystallography Open Database"}, "values": {"electronic_permittivity": 2.38, "static_permittivity": 5.5, "refractive_index": 1.541, "birefringence": 0.159, "lowest_optical_vibration_at_Γ_in_cm⁻¹": 95, "highest_vibration_at_Γ_without_the_longitudinal_shift_in_cm⁻¹": 1443, "highest_vibration_at_Γ_with_the_longitudinal_shift_in_cm⁻¹": 1569}, "notes_on_the_results": {"notes": ["Electronic permittivity ε∞, with the ions held: 2.53 along b, and from 2.06 to 2.54 in the plane of a and c, with a mean of 2.38. Well below the gap and above the vibrations, the mean gives a refractive index of 1.541, and the birefringence is 0.159.", "Born charges in e, as means over directions: Li +1.06, C +2.01 (principal values +0.36, +2.79 and +2.89), O1 −1.35 (principal values −2.27, −1.13 and −0.66), O2 −1.40 (principal values −2.34, −1.02 and −0.83).", "Static permittivity, with the ions free and the cell held: 5.12 along b, and from 5.26 to 6.22 in the plane of a and c, with a mean of 5.53. Of the 3.16 that the ions add to the mean, 0.77 comes from the vibration at 323 cm⁻¹ (kinetic energy 67% Li and 30% O), 0.49 from that at 142 cm⁻¹ (88% O and 12% Li) and 0.39 from that at 475 cm⁻¹ (83% Li and 14% O). The polar vibrations' mean frequency, weighted by what each adds and taken over inverse squares, is 275 cm⁻¹.", "Optical vibrations at Γ, without the longitudinal shift, run from 95 to 1443 cm⁻¹, and number 33. The lowest one's kinetic energy is 78% O and 13% C, and the highest one's 73% C and 27% O. With the field that a long polar wave brings, the highest frequency in any direction is 1569 cm⁻¹."]}, "run_times": {"this_calculation": ["Our DFT code, PBE DFPT Γ-point phonons, permittivity and Born charges with their ground state (12 atoms, 72 k-points): 19 s on 16 vCPUs (AMD EPYC)."]}}